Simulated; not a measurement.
{"molecule": "Ni(OH)", "what": "The cross section and rate for the ionisation of hydroxonickel by electrons, with its polarisability, in the gas", "formula": "HNiO", "ligands": {"OH": "hydroxo"}, "about": "Each species is calculated as one molecule in vacuum, in its lowest form found. Molecules are chosen to fill series, and some have never been made.", "series": ["The ions of M(OH), in the gas", "The ions of NiX, in the gas"], "method": {"structure": "The lowest form found of the neutral, a doublet, from starts that the learned potential OrbMol-v2 proposed. It was relaxed in ωB97X-D3(BJ), in PySCF.", "cross_section": "The binary-encounter-Bethe (BEB) model of Kim and Rudd (Phys. Rev. A 50, 3954), a formula with no fitted constant, on the binding and kinetic energies of Hartree–Fock orbitals from PySCF 2.15.1. Those are in def2-TZVP. The level with the largest share (37%) of the orbital that ωB97X-D3(BJ)'s ion lacks is moved to ωB97M-V's vertical ionisation energy, as is any that lies above that, and the others keep Hartree–Fock's energies, which are often too deep. The rates depend strongly on those levels, so they're rougher than the peak. It's the total over all the ions that a collision gives, but leaves out excitation followed by autoionisation. Orbitals of like energies are listed together. Atoms beyond Ne have that basis uncontracted, and SBKJC core potentials, after Huo and Kim (Chem. Phys. Lett. 319, 576). Ionisation from those cores is left out.", "on_G₀W₀'s_levels": "The same sum, on ωB97X-D3(BJ)'s orbitals in that basis, with their binding energies from PySCF's G₀W₀ (density-fitted, by analytic continuation), and with no level moved. Each estimates a band of the photoelectron spectrum, without spin–orbit coupling, though beyond about 20 eV a real band often breaks up into satellites. Levels that DFT puts deeper than 40 eV only keep DFT's energies, and are marked so. A level's make-up is Löwdin's, in the free atoms' orbitals. Each spin has levels of its own, which only roughly stand for the ion's multiplets.", "dipole_and_polarisability": "ωB97M-V without its VV10 term, in PySCF, with all electrons in x2c-TZVPPall and diffuse functions. The polarisability is the electronic part alone, from the dipole in small static fields."}, "checks_against_measurements": ["On 1 measured peak cross section of a transition metal's compound, BEB on Hartree–Fock's levels is off by 0.30 Å² (2.0%), but that is too few to judge. BEB on G₀W₀'s levels is off by 9.7%.", "The rates, and the cross sections away from the peak, aren't checked.", "On 23 measured first photoelectron bands of transition metals' compounds (mostly closed shells), G₀W₀ is off by a mean of 0.25 eV (2.6%) and at most 0.7 eV, which passes the limit of 5% that was set beforehand. Their deeper levels aren't checked.", "On 16 measured polarisabilities (of hydrides, halides, three metallocenes and OsO4), ωB97M-V is off by a mean of 0.31 Å³ (3.6%), which passes the limit of 6% that was set beforehand, as do its trends. It had no case like this one, so this counts as unchecked."], "doubts": ["Some of these results are doubtful; see the notes after them."], "vertical_ionisation_energy_eV": {"ωB97M-V": 8.47, "PBE0-D3(BJ)": 8.41, "r²SCAN-D4": 8.4, "B2GP-PLYP-D3(BJ)": 8.18, "CCSD(T)": 8.49}, "Hartree–Fock_orbitals_[binding_eV,kinetic_eV,electrons]": [[8.0, 18.2, 1, "moved to the ionisation energy"], [11.9, 68.0, 2], [12.2, 68.8, 1], [13.1, 64.1, 1], [15.5, 100.2, 1], [16.1, 81.0, 1], [18.2, 231.9, 2], [18.8, 239.3, 3], [19.0, 216.5, 1], [19.6, 210.3, 1, "moved to the ionisation energy"], [19.7, 241.7, 1], [34.0, 73.3, 2], [87.7, 126.2, 2], [90.0, 126.5, 2], [92.5, 127.2, 2], [136.2, 66.7, 2], [557.6, 794.5, 2]], "BEB_cross_section_Å²": {"10 eV": 0.245, "12 eV": 0.558, "15 eV": 1.21, "20 eV": 2.21, "30 eV": 3.65, "50 eV": 4.9, "70 eV": 5.29, "100 eV": 5.34, "200 eV": 4.7, "500 eV": 3.14, "1000 eV": 2.03}, "its_peak": {"eV": 88, "Å²": 5.36}, "BEB_rate_coefficient_for_Maxwellian_electrons_m³_per_s": {"kT = 2 eV": {"value": 2.9e-16, "with_the_methods'_highest_and_lowest_ionisation_energies": [2.9e-16, 3.5e-16]}, "kT = 3 eV": {"value": 1.8e-15, "with_the_methods'_highest_and_lowest_ionisation_energies": [1.7e-15, 2e-15]}, "kT = 5 eV": {"value": 9e-15, "with_the_methods'_highest_and_lowest_ionisation_energies": [9e-15, 9.7e-15]}, "kT = 10 eV": {"value": 4e-14, "with_the_methods'_highest_and_lowest_ionisation_energies": [4e-14, 4.1e-14]}}, "on_G₀W₀'s_levels": {"G₀W₀_levels_[binding_eV,kinetic_eV,electrons,make-up]": [[8.0, 147.5, 1, "61% Ni 3d, 31% Ni 4s"], [9.0, 215.8, 2, "90% Ni 3d"], [9.1, 142.6, 1, "47% Ni 3d, 35% O 2p"], [9.4, 210.8, 1, "88% Ni 3d"], [9.7, 221.7, 1, "89% Ni 3d"], [9.8, 106.3, 1, "79% O 2p, 20% Ni 3d"], [10.1, 229.6, 2, "96% Ni 3d"], [10.4, 65.3, 1, "91% O 2p"], [11.4, 113.7, 1, "61% O 2p, 35% Ni 3d"], [11.9, 134.3, 1, "50% O 2p, 46% Ni 3d"], [12.2, 197.5, 1, "81% Ni 3d"], [15.1, 69.1, 2, "67% O 2p"], [28.8, 74.5, 2, "76% O 2s"], [72.5, 124.9, 4, "100% Ni 3p", "DFT's"], [74.6, 125.6, 2, "100% Ni 3p", "DFT's"], [114.0, 65.9, 2, "100% Ni 3s", "DFT's"], [521.4, 793.9, 2, "100% O 1s", "DFT's"]], "BEB_cross_section_Å²": {"10 eV": 0.149, "12 eV": 0.609, "15 eV": 1.41, "20 eV": 2.65, "30 eV": 4.29, "50 eV": 5.91, "70 eV": 6.53, "100 eV": 6.8, "200 eV": 6.26, "500 eV": 4.32, "1000 eV": 2.83}, "its_peak": {"eV": 106, "Å²": 6.8}, "BEB_rate_coefficient_for_Maxwellian_electrons_m³_per_s": {"kT = 2 eV": 2.9e-16, "kT = 3 eV": 1.9e-15, "kT = 5 eV": 1e-14, "kT = 10 eV": 4.7e-14}, "agreement": "Its first level, at 8.02 eV, is 5% below ωB97M-V's vertical ionisation energy without its spin–orbit shift. Its peak is 27% above that on Hartree–Fock's levels, and its rate at kT = 3 eV is 10% above theirs."}, "in_ωB97M-V": {"dipole_moment_D": 3.79, "mean_polarisability_Å³": 5.68}, "atoms_in_ωB97X-D3(BJ)_Å": "Ni 0.000 0.000 0.000; O 0.603 -0.241 1.641; H 1.221 -0.977 1.691", "notes_on_the_results": {"doubts": ["Hartree–Fock settled in another electronic state than DFT's, so the sum on its levels is rougher than usual.", "In the reference determinant of CCSD(T), Ni(OH) is a mixture of spins (⟨S²⟩ is 1.36, against 0.75 for a pure doublet), which makes CCSD(T) and B2GP-PLYP-D3(BJ) less sure.", "In B2GP-PLYP-D3(BJ), Ni(OH) slid away from the electronic state that it started in."]}, "run_times": ["ωB97X-D3(BJ) relaxations of a neutral species, with its vibrations, and its single points in four functionals and with spin–orbit coupling, and its ions at that structure, its Hartree–Fock orbitals and its dipole in small fields, in PySCF (3 atoms): 290 s on 4 vCPUs (AMD EPYC).", "ωB97X-D3(BJ) single points of a neutral and its cation, with the neutral's Hartree–Fock orbitals and G0W0 levels, in PySCF (3 atoms): 52 s on 4 vCPUs (Intel Xeon)."]}